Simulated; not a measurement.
{"formula": "Y3Ag2Si3", "space_group": "Cmcm", "property": "relaxed structure and formation energy", "method": {"name": "r²SCAN", "program": "dft", "known_error": "On alloys and other crystals with few anions or none in our tests, it missed measured formation enthalpies by 0.05 eV per atom and volumes by 1.5% on average. Its competing phases and elements may have used any of our builds. Put on one zero, their energies agreed within 0.13 meV per atom in nine of ten, but about one magnetic run in fifty ended in another state."}, "notes": ["The hull is built from a list of measured and predicted phases of these elements, in the same method. Most of those were relaxed by a learned potential and then loosely by DFT, which in a few left the potential's cell as it was.", "In our tests the cohesive energies of 22 transition metals missed by 0.4 eV per atom on average, and a compound carries its elements' errors in proportion.", "The states at the Fermi level are averaged over about 0.1 eV.", "A label such as Y1 counts that element's sites, in the structure's order.", "The formation energy is relative to hcp Y (ferromagnetic in r²SCAN, unlike the real metal; the moments lower that metal by about 40 meV per Y atom), fcc Ag and diamond Si.", "Our list of phases has no other structure of this formula, so none was compared.", "r²SCAN can give a metal moments that are too large, or that the real one lacks, and can choose the wrong order."], "caution": "Some of these results are doubtful; see the notes after them.", "values": {"formation_energy_eV_per_atom": -0.663, "energy_above_hull_meV_per_atom": 43, "cohesive_energy_eV_per_atom": 4.68, "band_gap_eV": 0.0, "states_at_fermi_level_per_eV_per_atom": 0.23, "unenhanced_sommerfeld_coefficient_mJ_per_K2_per_mol_of_atoms": 0.54, "density_g_per_cm3": 5.74, "volume_Å3_per_atom": 20.5, "magnetic_order": "ferromagnetic", "kind_of_order_is_decided_in_this_method": false, "net_moment_μB_per_formula_unit": 0.94, "dimensions_of_bonding": 3, "is_polar": false, "nearest_neighbours_Å": {"Si–Si": 2.38, "Ag–Si": 2.58, "Y–Si": 2.94}, "neighbours": {"Y1": "5 Si (2 at 2.94, 2 at 3.04 and 1 at 3.32 Å), 4 Ag at 3.30 Å and 6 Y (4 at 3.66 and 2 at 3.67 Å)", "Y2": "6 Si (2 at 2.98, 2 at 2.99 and 2 at 3.11 Å), 4 Ag (2 at 3.16, 1 at 3.22 and 1 at 3.26 Å) and 5 Y at 3.66 to 3.71 Å", "Ag": "4 Si (2 at 2.58, 1 at 2.70 and 1 at 2.73 Å), 6 Y at 3.16 to 3.30 Å and 2 Ag at 3.20 Å", "Si1": "2 Ag at 2.70 Å (122° apart) and 7 Y (4 at 2.98, 2 at 3.04 and 1 at 3.32 Å)", "Si2": "1 Si at 2.38 Å, 3 Ag (2 at 2.58 and 1 at 2.73 Å) and 5 Y (1 at 2.94, 2 at 2.99 and 2 at 3.11 Å)"}, "lowest_mixture_of_other_formulas": [{"formula": "YAgSi", "space_group": "P-62m", "share_of_atoms": 0.75, "formation_energy_eV_per_atom": -0.641, "structure_is_from": "the Materials Project"}, {"formula": "YSi", "space_group": "Cmcm", "share_of_atoms": 0.25, "formation_energy_eV_per_atom": -0.9, "structure_is_from": "the Materials Project"}], "energy_above_that_mixture_meV_per_atom": 43}, "structure": {"cell": {"a": 4.238, "b": 11.011, "c": 14.055}, "sites": [["Y", "4c", 0, 0.1377, 0.25], ["Y", "8f", 0, 0.4255, 0.1179], ["Ag", "8f", 0, 0.2821, 0.5814], ["Si", "4c", 0, 0.8362, 0.25], ["Si", "8f", 0, 0.0926, 0.0437]], "relaxed_in": "r²SCAN", "before_relaxation": {"source": "a guess, made by putting other elements into a known structure and scaling its cell", "space_group": "Cmcm", "cell": {"a": 4.152, "b": 10.816, "c": 15.153}, "sites": [["Y", "4c", 0, 0.0656, 0.25], ["Y", "8f", 0, 0.3557, 0.0954], ["Ag", "8f", 0, 0.3546, 0.615], ["Si", "4c", 0, 0.7773, 0.25], ["Si", "8f", 0, 0.0773, 0.0536]]}}, "notes_on_the_results": {"notes": ["DFT reaches this structure both by itself and after a learned potential has taken the relaxation's first steps. No distortion of lower symmetry was looked for, except any that an order of spins or orbitals brings, so the crystal may be unstable against one.", "The crystal's relaxation moved far from the starting structure.", "The magnetic order is undecided, since the lowest states are too close to rank with confidence.", "Its electrons could fill whole bands, but these overlap the next by at least 1.28 eV."]}, "run_times": {"relaxation_and_ground_state": ["The learned potential PET-MAD, first guess at the structure, which DFT may not use (16 atoms): 13 s on 4 vCPUs (AMD EPYC).", "r²SCAN single point, 3 runs (16 atoms): from 15 s (120 k-points, light settings) to 37 s (40 k-points, spin-polarised) on 4 vCPUs (AMD EPYC), summing to 74 s.", "r²SCAN single point, 19 runs (spin-polarised): from 11 s (16 atoms, 120 k-points, light settings) to 65 s (32 atoms, 90 k-points, light settings) on 16 vCPUs (AMD EPYC), summing to 8.8 min.", "r²SCAN relaxation, 3 runs (16 atoms, spin-polarised): from 11 s (48 k-points, 2 steps) to 32 s (180 k-points, 6 steps) on 16 vCPUs (AMD EPYC), summing to 69 s.", "r²SCAN single point with band energies (16 atoms, 288 k-points, bands at 150 k-points, spin-polarised): 34 s on 16 vCPUs (AMD EPYC).", "Together these used 2.9 vCPU-hours."]}}